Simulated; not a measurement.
{"formula": "Sn4SeS3", "space_group": "Pmn2_1", "property": "spin–orbit splittings at the band edges", "method": {"name": "r²SCAN with spin–orbit coupling", "program": "dft", "known_error": "In our tests on 11 semiconductors with no atom heavier than tellurium, r²SCAN's split-off energies were typically 5% under the measured ones (in Carrier and Wei, arXiv:cond-mat/0403409), while its gaps are usually too narrow, and its spin splittings have had only one test against measurement (Sakano et al., arXiv:1205.3005)."}, "notes": ["The bands, and so the gap, were made self-consistent with spin–orbit coupling, with no atom moved.", "Coordinates of k are in the reciprocal axes of the conventional cell."], "caution": "The crystal's structure or ground state is in some doubt; see the notes after the results.", "values": {"r²SCAN_gap_without_the_coupling_eV": 0.52, "r²SCAN_gap_with_the_coupling_eV": 0.51, "valence_top_at": "near k = (0, 0.46, 0)", "conduction_bottom_at": "zone-boundary point k = (0, 0.5, 0)", "valence_spin_splitting_meV": 5, "conduction_spin_splitting_meV": 0, "conduction_spin_splitting_coefficient_α_eV_Å": "under 0.05"}, "measured": ["Measured on SnS0.75Se0.25 (alloy, orthorhombic, Pnma): smallest direct gap 1.2 eV (film, UV-Vis transmission)."], "structure": {"cell": {"a": 11.57, "b": 6.293, "c": 5.887}, "sites": [["Sn", "2a", 0, 0.2325, 0], ["Sn", "2a", 0, 0.7498, 0.479], ["Sn", "4b", 0.2429, 0.2361, 0.4988], ["Se", "2a", 0, 0.807, 0.9533], ["S", "2a", 0, 0.1576, 0.4505], ["S", "4b", 0.2499, 0.1709, 0.9473]], "relaxed_in": "r²SCAN+rVV10", "starting_structure": "a calculated one from the Alexandria database"}, "ground_state": {"method": "r²SCAN+rVV10", "program": "dft", "energy_above_hull_meV_per_atom": 65, "magnetic_order": "none"}, "notes_on_the_results": {"notes": ["Without the coupling, neither edge is a threefold level that lies clear of the other bands, so no split-off energy is given.", "Spins at the valence edge: the band's two branches lie 5.4 meV apart. The edge lies 0.042 Å⁻¹ from the zone-boundary point k = (0, 0.5, 0), where time reversal makes them meet, and 5.6 meV higher than the band there. That is more than the splitting, so the edge has been moved by something else, and no linear coefficient describes it. Close to that point the band's branches part by 2αk, with α of 0.07 eV Å along [0 1 0] and next to nothing across it, which doesn't count as the edge's.", "Spins at the conduction edge: the band's two branches lie within 1 meV of each other. Near the zone-boundary point k = (0, 0.5, 0) they have no splitting that is linear in k, or one with a coefficient under 0.05 eV Å. The fit gives about 0.043, which is too small to be resolved here.", "The remaining notes are on the crystal's structure and ground state.", "Another structure of this formula, one from OQMD in space group Pm, lies 61 meV per atom below the crystal.", "In r²SCAN+rVV10, a gap as narrow as this crystal's is often half the real one, or less."]}, "run_times": {"this_property": ["r²SCAN single point, 2 runs (16 atoms): 18 s (24 k-points) and 36 s (100 k-points) on 4 vCPUs (AMD EPYC).", "r²SCAN single point with band energies, 2 runs (16 atoms, 72 k-points): 13 s (bands at 23 k-points) and 28 s (bands at 86 k-points) on 16 vCPUs (AMD EPYC).", "r²SCAN+SOC single point with band energies (16 atoms, 48 k-points, with a search for the band edges over many further k-points): 2.0 min on 16 vCPUs (AMD EPYC).", "Together these used 46 vCPU-minutes."]}}